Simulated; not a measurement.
{"formula": "Pd4InSb", "space_group": "Pnma", "property": "Mössbauer parameters", "of": {"nucleus": "121Sb"}, "method": {"name": "r²SCAN", "program": "dft", "known_error": "In our tests its isomer shifts missed 16 measured ones by 0.5 mm/s on average, and its quadrupole couplings missed 83 measured ones of various elements, three of them Sb's, by 10% in the median."}, "notes": ["The parameters are for atoms at rest. Velocities are for the γ ray of 37.13 keV. The coupling is eQVzz, for the ground level's tabulated quadrupole moment Q of −543 mb (Stone, IAEA, INDC(NDS)-0833, 2021).", "The isomer shift is against InSb, from the density at the nucleus by a straight line that is fitted to the measured shifts of 16 sites. In our tests that line put InSb itself at +0.47 mm/s, and not at zero. How well it ranks similar crystals hasn't been tested.", "Spin–orbit coupling is left out, which can move the gradients at and beside In and Sb. In our tests it moved some heavy elements' by next to nothing, and Bi's in Bi₂Se₃ by over half."], "structure": {"cell": {"a": 7.307, "b": 3.31, "c": 17.064}, "sites": [["Pd", "4c", 0.0401, 0.25, 0.0668], ["Pd", "4c", 0.0508, 0.25, 0.7964], ["Pd", "4c", 0.1196, 0.25, 0.5595], ["Pd", "4c", 0.1177, 0.25, 0.3337], ["In", "4c", 0.2605, 0.25, 0.1902], ["Sb", "4c", 0.251, 0.25, 0.9402]], "relaxed_in": "r²SCAN", "starting_structure": "a calculated one from the Alexandria database"}, "values": {"sites": {"Sb": {"isomer_shift_mm_per_s": 1.27, "quadrupole_coupling_mm_per_s": -5.61, "Vzz_1e21_V_per_m2": 12.8, "asymmetry": 0.62, "Vzz_axis": "along b"}}}, "ground_state": {"method": "r²SCAN", "program": "dft", "energy_above_hull_meV_per_atom": 31, "magnetic_order": "none"}, "notes_on_the_results": {"notes": ["By Löwdin's projections, Sb's valence shell holds 1.56 s and 3.28 p electrons, of which the p orbital along the axis of Vzz holds 1.00 electrons, and the two across it 1.14 each on average. These counts move charge from anions to cations, so they compare only between sites with like neighbours, and to about 0.03 electron. In our tests an imbalance of under 0.2 electron followed the gradient poorly. In a few test crystals an s electron was worth about −19 mm/s of shift, and a p electron +1."]}, "run_times": {"this_property": ["r²SCAN single point with electric field gradients, 2 runs (24 atoms): 36 s (220 k-points) and 69 s (462 k-points) on 16 vCPUs (Intel Xeon).", "r²SCAN single point (24 atoms, 220 k-points): 55 s on 16 vCPUs (Intel Xeon).", "Together these used 43 vCPU-minutes."]}}